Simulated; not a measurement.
{"formula": "Na2Ni(SeO4)2", "space_group": "P-1", "property": "magnetic ordering temperature, exchange couplings and magnons", "method": {"name": "r²SCAN+U (U = 2.4 eV on Ni) fit to collinear orders' energies, with a classical Monte Carlo", "program": "The DFT code and UppASD 6.0.2", "known_error": "On oxides and fluorides with a U it was mostly too low, and came within a quarter of the measured ordering temperature for 7 of 9 in our first test but only 1 of 11 in a second, where it gave 0.1 to 2 times the measured one, and it was far too high for a ferromagnetic iodide."}, "notes": ["These values belong to the calculated collinear order, which may well not be the real one, and another order would have others.", "The couplings are from the energies of collinear orders, with the relaxed crystal held. 14 runs were made, in cells of up to 26 atoms. The k-meshes have 30 to 36 points.", "The model leaves out anisotropy, which can hold a collinear order against a small gain.", "The Curie–Weiss temperature is much rougher than an ordering temperature, and can have the wrong sign where couplings compete.", "A coupling's neighbours are the number of such pairs that an atom of its first site has, on average.", "With the same couplings, quantum spins S would have mean-field and Curie–Weiss temperatures (S + 1)/S times as large as these classical ones.", "With a U the couplings and magnons may still be too strong. Classical spins order too low, which can hide that in the temperature.", "The remaining notes are on the crystal's structure and ground state.", "In our tests on oxides of divalent Mn or Ni, the gap in r²SCAN with a U was mostly too narrow, by up to 1.8 eV.", "r²SCAN+U can choose the wrong magnetic order, or give one to a crystal that really has none."], "caution": "Some of these results are doubtful; see the notes after them.", "values": {"curie_temperature_K": null, "mean_field_temperature_K": null, "curie_weiss_temperature_K": -0.53, "model_keeps_the_order": false, "magnon_bandwidth_meV": null, "mean_spins_with_what_they_induce_μB": {"Ni": 2.0}, "chief_couplings": [{"pair": "Ni–Ni", "distance_Å": 4.81, "neighbours": 2, "J_meV": -0.06}, {"pair": "Ni–Ni", "distance_Å": 5.92, "neighbours": 2, "J_meV": -0.01}, {"pair": "Ni–Ni", "distance_Å": 6.48, "neighbours": 2, "J_meV": 0.0}, {"pair": "Ni–Ni", "distance_Å": 6.93, "neighbours": 2, "J_meV": 0.0}, {"pair": "Ni–Ni", "distance_Å": 7.31, "neighbours": 2, "J_meV": 0.0}, {"pair": "Ni–Ni", "distance_Å": 7.59, "neighbours": 2, "J_meV": 0.0}, {"pair": "Ni–Ni", "distance_Å": 8.6, "neighbours": 2, "J_meV": 0.0}]}, "structure": {"cell": {"a": 4.812, "b": 5.92, "c": 6.931, "alpha": 68.85, "beta": 78.25, "gamma": 73.4}, "sites": [["Na", "2i", 0.2726, 0.2577, 0.3461], ["Ni", "1a", 0, 0, 0], ["Se", "2i", 0.3765, 0.3182, 0.7983], ["O", "2i", 0.255, 0.6008, 0.6498], ["O", "2i", 0.1893, 0.2452, 0.033], ["O", "2i", 0.283, 0.7019, 0.174], ["O", "2i", 0.3303, 0.1034, 0.712]], "relaxed_in": "r²SCAN+U (U = 2.4 eV on Ni)", "starting_structure": "a calculated one from the Open Quantum Materials Database"}, "ground_state": {"method": "r²SCAN+U", "program": "dft", "energy_above_hull_meV_per_atom": 29, "magnetic_order": "ferromagnetic", "kind_of_order_is_decided_in_this_method": false}, "notes_on_the_results": {"notes": ["They are fitted to E = −Σ J e·e over pairs of unit vectors, so a positive J favours parallel spins. There are 7 couplings, out to 8.6 Å, which take in those of longer bonds. They have as many terms as there are energies, so nothing tests the fit. One of the orders lies 0.15 meV per spin below the calculated order.", "All of one atom's couplings add up to: Ni −0.14 meV.", "Cooled in UppASD, the model ends in another collinear order, 0.15 meV per spin below this order. In that state the Ni–Ni pairs at 4.81 Å that are parallel in this order have a mean cosine of −1.00, and the Ni–Ni pairs at 5.92 Å that are parallel in this order have a mean cosine of −1.00.", "In a classical Monte Carlo (UppASD) the cooled state orders at 0.32 K, against 0.60 K in mean field. Since that state isn't the collinear order that was calculated, neither of its temperatures is given as a value.", "The remaining notes are on the crystal's structure and ground state.", "The crystal's relaxation moved far from the starting structure.", "The magnetic order is undecided, since the lowest states are too close to rank with confidence."]}, "run_times": {"this_property": ["r²SCAN+U single point, 14 runs (26 atoms, spin-polarised): from 9 s (30 k-points) to 43 s (36 k-points) on 16 vCPUs (Intel Xeon), summing to 4.8 min.", "UppASD, classical Heisenberg Monte Carlo temperature scan with the model's ground state (1 spin and 7 couplings per cell, supercells of some thousands of spins): 28 s on 16 vCPUs (Intel Xeon).", "Together these used 85 vCPU-minutes."]}}